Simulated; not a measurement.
{"fragment": "I", "formula": "I", "covered_by": "Cl*, 14 in the cell, or 10.3 a nm²", "face": "C54-TiSi₂(111)", "about": "Part of a network of reactions for the thermal atomic layer deposition of TiSi2 on itself. The slab was cut from the crystal at rev-vdW-DF2's lattice (a = 4.805, b = 8.267, c = 8.541 Å), and is 6.9 Å thick, with its lowest 42% of atoms held and Si outermost. In rev-vdW-DF2 it had the lowest surface energy of 26 endings of 9 low-index faces that aren't polar, each in its smallest cell, at chemical potentials midway between those of the film's equilibria with its two neighbouring solids. In rev-vdW-DF2's tests of this slab with Cl, CO and an adatom, a finer k-mesh than the energies' moved an energy of adsorption by up to 0.01 eV (1.1%), a wider cell (where the site was the same) by 0.006 eV (0.5%), and more held layers by 0.04 eV (3.5%), where the percentages are of those energies' mean size. The film is taken to be this form of the crystal, though it may grow in another, or be amorphous.", "method": "Plane-wave PAW DFT in our DFT code. rev-vdW-DF2 made the structures and vibrations, from starts that learned potentials proposed, and r²SCAN+rVV10, optB88-vdW and RPBE are single points on those structures. optB88-vdW is close kin to rev-vdW-DF2, so their agreement shows little. RPBE has no dispersion, so it binds large fragments too weakly, to the slab and to each other. A star marks what is adsorbed. Energies are electronic, with no zero-point energy unless they say so. PET-MAD ran with D3 dispersion. The slab is Ti24Si48, with its lowest 30 atoms held, in a cell of 1.36 nm² by 22.5 Å, with a dipole correction. Its k-mesh is 2×2 shifted for structures and 3×3 for energies, which are extrapolated from a Gaussian smearing of 0.2 eV. Each energy had a search for lower electronic states. rev-vdW-DF2's also tested for a magnet, and the other methods have spin only where it found one. In a bond or a structure the slab's atoms are marked (s) and the layer's (l), and z is from the slab's highest atom under the layer alone. Atoms count as bonded within 1.22 times the sum of their covalent radii plus 0.1 Å, and hollows of different stacking aren't told apart. Wavenumbers are with the slab held still, so by the reduced mass the stretch of a bond to one of its atoms is too low, by up to about half where that atom is much the lighter. The layer is held still too, so the stretch of a heavy atom's bond to one of its light atoms can be several times too low. The layer's copies are spectators, and whatever the equation names is added to them. Every structure has that same count, which stay whole on the slab but are arranged anew, and its energy is taken against the layer alone, as its own search arranged it, which needn't be the lowest way. What is added can squeeze the spectators into the rest of a small cell, which can cost more than on a wide face at this coverage. Only a metal atom that is added, bare or in a complex, may bond to spectators, and not if one of its ligands is their like. Any other bond to one counts as another species, and so as another step. Whether such a layer would form, or last at a process's temperature, isn't tested here.", "the_layer_alone_in_rev-vdW-DF2": {"copies_by_their_bonds": {"Cl to 1 Si and 1 Ti": 6, "Cl to 1 Si": 6, "Cl to 1 Si and 2 Ti": 2}, "it_rebuilds_the_face": "It moves atoms of the slab by up to about 1.6 Å."}, "known_errors": ["Against 9 binding energies of H, O and small molecules on Ru, Rh and Ir, derived from measurements, the mean absolute error was 0.33 eV (29% of the mean size) in rev-vdW-DF2, 0.49 (43%) in r²SCAN+rVV10, 0.33 (29%) in optB88-vdW and 0.29 (25%) in RPBE. In rev-vdW-DF2, all of them were too strong. RPBE's error is mostly that of NH₃ and two alkanes, which it binds too weakly or not at all. In rev-vdW-DF2, 7 differences between them of over 0.2 eV (0.61 on average) were 25% off, and 100% had the right sign. So rev-vdW-DF2 missed our pass mark (0.2 eV and 25%, with differences under 50% off and 85% right in sign). Trends between faces are barely tested. No measured case had a halogen, a precursor or a large ligand, or was on Mo or a compound.", "That check is of clean faces. Among spectators only two values were checked, water's binding among O on Ru and CO's barrier to burning among O on Rh (with 0.44 of a layer, against the measured 0.5), and the mean absolute error was 0.18 eV (20% of the mean size) in rev-vdW-DF2, 0.33 (37%) in r²SCAN+rVV10, 0.18 (21%) in optB88-vdW and 0.27 (30%) in RPBE. These are too few for a pass.", "A lower arrangement may exist. A fragment that is no step's reactant has seldom had such a start.", "Of 161 random states and tops on covered faces, a search twice as long from another seed found one lower by over 0.1 eV for 29 (18%), by 1.12 eV at most, and only a higher one for 25. It found one for 1 of the 2 that had none.", "In 14 random cases with no spin in the narrower cells, VASP's r²SCAN+rVV10 gave the saddles' heights over their two ends within 0.008 eV of this program's on average (1.0% of their mean size), and 0.04 eV at worst."], "search": "The learned potential PET-MAD relaxed 68 starts, and then 48 changes to the lowest. Some were set aside, as one of the slab's atoms left its site (6 starts). Another learned potential relaxed the lowest again. DFT relaxed 5 of the proposed structures.", "reaction": "I(g) → I*", "its_energy_eV": {"covered": {"rev-vdW-DF2": -2.11, "r²SCAN+rVV10": -2.07, "optB88-vdW": -2.14, "RPBE": -1.28, "range": "0.86 eV, 45% of their mean size (0.07 eV without RPBE)", "signs": "agree"}, "clean": {"rev-vdW-DF2": -2.46, "r²SCAN+rVV10": -2.45, "optB88-vdW": -2.44, "RPBE": -1.97}}, "rise_from_the_clean_face_eV": {"rev-vdW-DF2": 0.35, "r²SCAN+rVV10": 0.38, "optB88-vdW": 0.3, "RPBE": 0.69, "range": "0.39 eV, 91% of their mean size (0.08 eV without RPBE)", "signs": "agree"}, "in_rev-vdW-DF2": {"bonded": "I to 1 Si", "bonded_on_the_clean_face": "I to 1 Si and 1 Ti", "bonds_to_the_slab_Å": {"I1–Si(s)": [2.5]}, "bader_charge_e": -0.35, "work_function_eV": {"the_layer_alone": 5.46, "with_it": 5.48}, "to_the_nearest_spectators_Å": ["I1–Cl(l) 3.53", "I1–Cl(l) 3.53", "I1–Cl(l) 3.57"], "structure_Å": "I1 0.00 0.00 2.14; Si(s) -0.31 0.32 -0.32; Cl(l) -0.98 2.55 -0.10; Cl(l) 2.42 -1.14 -0.17; Cl(l) 1.95 2.69 0.83"}, "notes_on_the_results": {"doubts": ["I*, with the layer, moves an atom of the slab by about 2.19 Å, so it doesn't simply lie on the face as that was cut.", "In rev-vdW-DF2 2 of 5 starts of I* didn't stay as they were. The lowest of those moved an atom of the surface by 2.3 Å, 0.04 eV above the given state."]}, "run_times": ["a search for a fragment's layers with the learned potential PET-MAD (96 atoms): 2,036 s on 16 vCPUs (AMD EPYC).", "anneals by molecular dynamics, and relaxations with a learned potential, and not DFT (86 atoms): 77 s on one shared H100.", "relaxations with a learned potential, and not DFT, 2 runs (86 to 87 atoms): 2 s each on one shared H100.", "rev-vdW-DF2 relaxation of a slab in our DFT code, 10 runs (86 to 87 atoms): 61 to 273 s each on 16 vCPUs (AMD EPYC, Intel Xeon).", "rev-vdW-DF2 single point on a slab in our DFT code, with a search for lower electronic states, 3 runs (86 to 87 atoms): 45 to 485 s each on 16 vCPUs (AMD EPYC, Intel Xeon).", "a search for a fragment's poses with the learned potential PET-MAD (73 atoms): 82 s on 16 vCPUs (AMD EPYC).", "a search for a fragment's poses among spectators with the learned potential PET-MAD (87 atoms): 540 s on 16 vCPUs (AMD EPYC).", "r²SCAN+rVV10 single point on a slab in our DFT code, with a search for lower electronic states, 2 runs (86 to 87 atoms): 131 to 180 s each on 16 vCPUs (AMD EPYC).", "optB88-vdW single point on a slab in our DFT code, with a search for lower electronic states, 2 runs (86 to 87 atoms): 46 to 120 s each on 16 vCPUs (AMD EPYC, Intel Xeon).", "RPBE single point on a slab in our DFT code, with a search for lower electronic states, 2 runs (86 to 87 atoms): 31 to 63 s each on 16 vCPUs (AMD EPYC).", "rev-vdW-DF2 force constants of an adsorbate by finite differences in our DFT code (87 atoms): 116 s on 16 vCPUs (AMD EPYC)."]}